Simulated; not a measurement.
{"formula": "KTlF3", "space_group": "P-1", "property": "orbital make-up of the electronic states", "method": {"name": "r²SCAN, with Löwdin's projections of the states", "program": "our DFT code", "known_error": "In our tests on 61 crystals, our DFT code and VASP agreed within 0.05 eV on a centre and 1 point on a share nine times in ten, but another choice of orbitals often changes a share by 10 to 60% of itself, and typically moves a centre by 0.1 eV, or by 0.3 for an early metal's d and 0.7 for a metal's p."}, "notes": ["Our DFT code projects the states on free atoms' orbitals, made orthogonal by Löwdin's method, and our own script averages over energy, so counts and shares are approximate.", "A shell's centre is the mean energy of the middle 80% of its filled states, over all its element's atoms, and its marks are the means around their 10% and 90% points. Its count includes its share of the bonds, so a formally empty shell has one too.", "What a shell has below the lowest energy that is counted, as in the 2s bands of N, O and F, is left out, so its count can be short.", "Energies are from the valence-band top, and states are counted down to −12 eV, or −17 for K 3p and Tl 6s. A shell may have gaps between its marks, so its centre is a mean and needn't be a level. Weight in a distant band can pull a mark far out, and the centre too.", "The shares of the highest filled and the lowest empty state are means over any states that are degenerate with them. Those within 0.3 eV can differ, since a flatter band nearby can outweigh that state.", "The rest of the states lies in shells that aren't named, such as most elements' outer s, or in no orbital, as between the atoms. Most metals' empty p shells aren't projected on, so their neighbours' counts and shares take in part of that weight.", "These states are calculated without spin–orbit coupling, which would split Tl 6p.", "The remaining notes are on the crystal's structure and ground state.", "The crystal's structure is within 0.1 Å of space group C2/m.", "The gap of a halide in r²SCAN is typically 25 to 35% too narrow, by our tests."], "caution": "The crystal's structure or ground state is in some doubt; see the notes after the results.", "values": {"filled_shells": {"K 3p": {"electrons_per_atom": 6.0, "centre_eV": -11.42, "lower_mark_eV": -11.5, "upper_mark_eV": -11.4}, "Tl 6s": {"electrons_per_atom": 1.2, "centre_eV": -3.08, "lower_mark_eV": -5.8, "upper_mark_eV": -0.2}, "Tl 6p": {"electrons_per_atom": 0.5, "centre_eV": -3.29, "lower_mark_eV": -5.3, "upper_mark_eV": -2.1}, "F 2p": {"electrons_per_atom": 5.7, "centre_eV": -2.65, "lower_mark_eV": -4.3, "upper_mark_eV": -1.9}}, "shares_within_0.3_eV_of_the_valence_band_top_percent": {"Tl 6s": 48, "F 2p": 46, "Tl 6p": 1, "the rest": 4}, "shares_within_0.3_eV_of_the_conduction_band_bottom_percent": {"Tl 6s": 47, "F 2p": 28, "Tl 6p": 14, "the rest": 12}, "shares_of_the_highest_filled_state_percent": {"F 2p": 49, "Tl 6s": 47, "the rest": 4}, "shares_of_the_lowest_empty_state_percent": {"Tl 6s": 44, "F 2p": 25, "Tl 6p": 16, "the rest": 15}}, "structure": {"cell": {"a": 6.371, "b": 6.646, "c": 6.445, "alpha": 61.09, "beta": 59.76, "gamma": 60.46}, "sites": [["K", "2i", 0.2298, 0.2803, 0.246], ["Tl", "1a", 0, 0, 0], ["Tl", "1h", 0.5, 0.5, 0.5], ["F", "2i", 0.2026, 0.6394, 0.3447], ["F", "2i", 0.2043, 0.6373, 0.8143], ["F", "2i", 0.4209, 0.1566, 0.7092]], "relaxed_in": "r²SCAN", "starting_structure": "a calculated one from the Open Quantum Materials Database"}, "ground_state": {"method": "r²SCAN", "program": "our DFT code", "energy_above_hull_meV_per_atom": 39, "magnetic_order": "none"}, "notes_on_the_results": {"notes": ["The highest energy at which K 3p holds most of the states is −11.33 eV, and the next band begins 1.45 eV above that.", "The remaining notes are on the crystal's structure and ground state.", "Another structure of this formula, one from Alexandria in space group C2/c, lies 8 meV per atom below the crystal."]}, "run_times": {"this_property": ["Our DFT code, r²SCAN single point with density of states (10 atoms, 5×5×5 k-mesh, 1,210-point k-mesh for the density of states): 58 s on 16 vCPUs (Intel Xeon)."]}}